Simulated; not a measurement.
{"material": "3 layers of WSe₂, stacked as AbA BcB CbC", "series": ["3 layers of WSe₂: the stacking changes"], "method": "Plane-wave PAW DFT in VASP, with static nuclei and a dipole correction, for a free-standing stack. It's relaxed in r²SCAN+rVV10 at 380 eV and 12×12 k-points, and again in each of rev-vdW-DF2, optB86b-vdW and LDA, on that method's own lattice. The lattice is the lone layer's. HSE06-D3(BJ) gives single points on the r²SCAN+rVV10 structures, at 350 eV and 9×9 k-points. Levels are generalised Kohn–Sham ones, on the mesh and the lines of symmetry, or for HSE06 on its mesh and at the main method's edges and valleys. Spin–orbit coupling is left out unless it's named, and starts with spin were tried in r²SCAN+rVV10. Each layer's type of structure is assumed, and it may never have been made in that form. The stacking is chosen, and keeps its threefold symmetry. It needn't be the lowest. The FFT grids are set by hand, so that compared runs share them, and VASP warns wherever one is under its accurate size.", "definitions": "A stacking's letters are its planes' sites from the bottom, with capitals for the anions and a space between layers. Two layers are parallel if the sites run the same way from the first plane of each to its second. The binding energy is against the layers alone on the same lattice, per area of one interface, and a spacing is between the facing planes of atoms. The potential's step is the electrostatic potential in the vacuum above less that below, and so is positive where the dipole points up. An electron's vacuum level is that much higher below than above. The polarisation is the dipole per area, which is ε₀ times the step. The moved electrons are those that cross the middle of a gap as the layers are put together.", "known_errors": ["Against measurements, r²SCAN+rVV10's mean absolute error, as a share of their mean, is 16% for the steps of BN's and four dichalcogenides' parallel stacks of 2 to 6 layers (chiefly Wang et al., arXiv:2108.07659, and Cao et al., arXiv:2407.20303; 14 values, mostly too low; 18% in changes between like cases, with 13 of 16 the right way; mark met); 0.3% for hexagonal layers' lattice constants, against their bulk crystals' (11 values, mostly too high; 2.2% in changes between like cases, with 53 of 53 the right way; mark met); 1.6% for the distances between layers' middles, against their bulk crystals' (13 values, mostly too high; 3.4% in changes between like cases, with 67 of 67 the right way; mark met). The marks are our own, and were set beforehand.", "r²SCAN+rVV10's steps are 10% off measured ones in bilayers and 20% in thicker stacks, for BN and dichalcogenides. It puts MoS₂'s above those of WS₂, MoSe₂ and WSe₂, where the one study of all four puts it lowest.", "The LDA has no long-range dispersion. Its binding energies in an early sample of bilayers differ from r²SCAN+rVV10's by 34% (144 cases, mostly below, and 50% at worst).", "Band edges and gaps weren't checked against measurements. These methods' gaps, HSE06's included, are usually under a free layer's quasiparticle gap."], "layers": [{"layer": "WSe₂", "structure": "trigonal prismatic (H)", "r²SCAN+rVV10": {"own_lattice_constant_A": 3.303, "strain_percent": 0.0, "size_of_its_own_step_V": 0.0}}], "each_layer_against_the_one_below": ["parallel", "antiparallel"], "lattice_constant_A": {"r²SCAN+rVV10": 3.303, "rev-vdW-DF2": 3.299, "optB86b-vdW": 3.297, "LDA": 3.252}, "binding_energy_meV_per_A2": {"r²SCAN+rVV10": 21.97, "LDA": 12.99}, "spacings_from_the_bottom_A": {"r²SCAN+rVV10": [3.279, 3.264], "rev-vdW-DF2": [3.184, 3.175], "optB86b-vdW": [3.197, 3.186], "LDA": [3.083, 3.066]}, "potential's_step_mV": {"r²SCAN+rVV10": -47.8, "rev-vdW-DF2": -53.4, "optB86b-vdW": -50.7, "LDA": -65.9, "HSE06-D3(BJ)": -44.8}, "methods_agree_on_its_sign": "yes", "polarisation_pC_per_m": {"r²SCAN+rVV10": -0.423, "rev-vdW-DF2": -0.473, "optB86b-vdW": -0.449, "LDA": -0.583, "HSE06-D3(BJ)": -0.397}, "rise_of_the_mean_potential_at_the_atoms_from_each_layer_to_the_next_mV": {"r²SCAN+rVV10": [-39.6, -7.7], "rev-vdW-DF2": [-42.0, -10.8], "rev-vdW-DF2 with spin–orbit coupling": [-41.8, -10.6], "optB86b-vdW": [-40.2, -9.8], "LDA": [-50.2, -14.5], "HSE06": [-36.5, -7.7]}, "electrons_moved_up_across_each_gap_1e12_per_cm2": {"r²SCAN+rVV10": [1.34, 0.08]}, "gap_eV": {"r²SCAN+rVV10": 1.354, "rev-vdW-DF2": 1.157, "rev-vdW-DF2 with spin–orbit coupling": 1.028, "optB86b-vdW": 1.181, "LDA": 1.082, "HSE06": 1.752}, "valence_and_conduction_edges_against_the_vacuum_above_eV": {"r²SCAN+rVV10": [-5.134, -3.78], "rev-vdW-DF2": [-5.148, -3.991], "rev-vdW-DF2 with spin–orbit coupling": [-5.093, -4.065], "optB86b-vdW": [-5.111, -3.93], "LDA": [-5.13, -4.048], "HSE06": [-5.313, -3.561]}, "their_places": {"r²SCAN+rVV10": ["Γ, with 18%, 59% and 23% on the layers from the bottom", "0.53 of the way from Γ to K, with 28%, 46% and 26% on the layers from the bottom"], "rev-vdW-DF2 with spin–orbit coupling": ["K, with 0%, 2% and 98% on the layers from the bottom", "0.56 of the way from Γ to K, with 41%, 47% and 12% on the layers from the bottom"], "HSE06": ["Γ, with 18%, 59% and 23% on the layers from the bottom", "0.53 of the way from Γ to K, with 27%, 46% and 27% on the layers from the bottom"]}, "r²SCAN+rVV10_structure": {"cell_A": [[2.8606, -1.6516, 0.0], [2.8606, 1.6516, 0.0], [0.0, 0.0, 31.0]], "fractional_positions": {"Se": "0.0000 0.0000 0.2330; 0.0000 0.0000 0.3406; 0.3333 0.3333 0.4464; 0.3333 0.3333 0.5540; 0.6667 0.6667 0.6593; 0.6667 0.6667 0.7668", "W": "0.3333 0.3333 0.2868; 0.6667 0.6667 0.5001; 0.3333 0.3333 0.7131"}}, "run_times": ["r²SCAN+rVV10 relaxation in VASP, 3 runs (3 atoms): 64 to 112 s each on 8 vCPUs (AMD EPYC).", "r²SCAN+rVV10 relaxation in VASP (9 atoms): 211 s on 16 vCPUs (AMD EPYC).", "r²SCAN+rVV10 single point and bands in VASP (9 atoms): 220 s on 16 vCPUs (AMD EPYC).", "rev-vdW-DF2 relaxation in VASP, 3 runs (3 to 9 atoms): 59 to 304 s each on 8 vCPUs (AMD EPYC).", "rev-vdW-DF2 single point and bands in VASP (9 atoms): 100 s on 16 vCPUs (AMD EPYC).", "rev-vdW-DF2 single point and bands with spin–orbit coupling in VASP (9 atoms): 444 s on 32 vCPUs (AMD EPYC).", "optB86b-vdW relaxation in VASP, 3 runs (3 to 9 atoms): 62 to 219 s each on 8 vCPUs (AMD EPYC, Intel Xeon).", "optB86b-vdW single point and bands in VASP (9 atoms): 92 s on 16 vCPUs (AMD EPYC).", "LDA relaxation in VASP, 3 runs (3 to 9 atoms): 25 to 252 s each on 8 vCPUs (AMD EPYC).", "LDA single point and bands in VASP (9 atoms): 62 s on 16 vCPUs (AMD EPYC).", "r²SCAN+rVV10 single points with spin in VASP (9 atoms): 550 s on 16 vCPUs (AMD EPYC).", "r²SCAN+rVV10 single points of the layers, together and alone, in VASP (9 atoms): 292 s on 16 vCPUs (AMD EPYC).", "HSE06-D3(BJ) single point in VASP (9 atoms): 1,673 s on 32 vCPUs (AMD EPYC)."]}